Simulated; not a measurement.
{"property": "adsorption energy", "adsorbate": "pyridine", "adsorbate_name": "pyridine", "adsorbate_formula": "C5H5N", "surface": "bare CoSi₂(111), ending in a Si–Co–Si trilayer", "series": ["Adsorption of aromatic rings on bare CoSi₂(111), ending in a Si–Co–Si trilayer, changing the ring", "Adsorption of pyridine on bare silicides and aluminides, changing the compound"], "definition": "The energy of the slab with one adsorbate, less those of the relaxed clean slab and the free adsorbate, so that a negative one means binding. It has no zero-point, thermal or spin–orbit term.", "method": "Plane-wave PAW DFT, with a dipole correction and Gaussian smearing of 0.2 eV, extrapolated to none. r²SCAN+rVV10 relaxed the slabs at a cutoff of 570 eV with a shifted 3×3 mesh. rev-vdW-DF2 and vdW-DF2 each relaxed the lowest structure and its references again, with no search of its own (so a looser form may be lower in it) and with the slab scaled to its own lattice, at 510 eV (570 for vdW-DF2). The free adsorbate is in a box, at Γ with 0.01 eV of smearing, relaxed from a conformer that the learned potential OrbMol chose. The DFT code's cutoffs are the middle of a smooth edge, and its single points have its search for lower electronic states. The slab's runs have no spin.", "slab": "The slab was cut from the bulk crystal, with 3 Si–Co–Si trilayers. The lowest is held at the bulk's places. Its cell has 54 Si and 27 Co, and one adsorbate on one side, which is 0.91 per nm².", "search": "The learned potential PET-MAD with D3 and another learned potential proposed poses from 240 starts and 64 further moves. DFT took a few steps in 7 trials, and went on to relax 2. The search was for the whole molecule, and didn't look for its reactions, whose products may lie much lower. Starts were put in contact, so a barrier may lie between the gas and a structure here.", "known_errors": "This sort of face wasn't checked against measurements. On others r²SCAN+rVV10 mostly bound small adsorbates too strongly, with mean errors of 23% for atoms, radicals and CO on bare metals, 31% for other molecules there and 41% on bare conducting compounds. Against the RPA on its own structures, on Cu, Ru, Mo and TiN, r²SCAN+rVV10 bound molecules more strongly by 0.42 eV on average (44%, in 38 cases), and atoms and radicals by 0.45 eV (12%, in 17). rev-vdW-DF2 did so by 21% and 13%. In 70 random cases, two searches that were at least as thorough as this one differed by over 0.05 eV in five (by up to 1.2 eV, or about 50%), and in a sixth only one of them found a minimum with the molecule whole. So a lower structure is missed in a few per cent or more. In 25 cases, 1.3 to 2 times the area moved the energy by 0.02 eV on average (1%), and 0.19 at most. On ten metallic faces two more held layers moved CO's and O's energies by 0.06 eV on average (2%), and by 0.13 at most.", "adsorption_energy_eV": {"r²SCAN+rVV10": -1.43, "rev-vdW-DF2": -1.23, "vdW-DF2": -0.77}, "agreement": "The 3 functionals agree on the sign. They span 0.66 eV, or 46% of r²SCAN+rVV10's value.", "log10_of_the_desorption_rate_per_s": {"about": "Only an estimate, which takes the binding energy for the barrier. Its prefactor of 1e16 per second is assumed, and could be off by two or three powers of ten. Each 0.1 eV of error in the energy is about another, and r²SCAN+rVV10 mostly binds too strongly, so the true rate is probably higher, and may lie outside the range. A reaction may come first.", "150 °C": {"r²SCAN+rVV10": -1, "range_over_the_functionals": [-1, 7]}, "300 °C": {"r²SCAN+rVV10": 3, "range_over_the_functionals": [3, 9]}}, "in_r²SCAN+rVV10": {"geometry": {"about": "A bond here is a distance within 0.4 Å of the sum of two covalent radii, or 0.3 Å with H.", "binding": "Its N is bonded to 1 Si of the surface.", "bonds_to_the_surface": {"adsorbate N (which had bonds to 2 C) to surface Si": {"ang": [1.92], "bond_index_ICOBI": [0.56]}}, "height_of_its_lowest_N_over_the_outermost_Si_ang": 1.89, "its_most_changed_bonds_free_and_adsorbed_ang": {"C–N": [[1.334, 1.348], [1.334, 1.345]], "C–C": [[1.389, 1.377], [1.389, 1.383], [1.388, 1.392], [1.388, 1.385]]}, "angles_free_and_adsorbed_deg": {"at its bonded N": [[117.1], [119.6]]}, "largest_move_in_the_slab_but_for_H_ang": {"Co": 0.1}, "shortest_distance_to_its_periodic_images_ang": 7.84}, "parts_of_the_energy_eV": {"straining_the_slab": 0.06, "straining_the_adsorbate": 0.05, "joining_the_two_in_those_shapes": -1.54}, "rVV10's_term_within_the_whole_eV": -0.34, "bader_charges_e": {"net_on_the_adsorbate's_atoms": -0.08, "at_its_closest_bonds_before_and_after": {"adsorbate N (which had bonds to 2 C)": [-1.24, -1.54], "surface Si": [0.41, 0.87]}}, "dipole_of_the_free_adsorbate_debye": 2.27, "work_function_clean_and_covered_eV": [5.33, 3.56], "other_relaxed_structures": [{"binding": "Its N is bonded to 1 Co and 1 Si of the surface; 1 of its C is bonded to 1 Co of the surface.", "closest_bonds": ["adsorbate N (which had bonds to 2 C) to surface Si, 1.87 Å", "adsorbate N (which had bonds to 2 C) to surface Co, 2.17 Å"], "energy_from_the_same_zero_eV": -1.04}], "structure": {"about": "In Å, from the slab's nearest atom, with z along the outward normal.", "cell_ang": [[11.259, 0.0, 0.0], [-5.629, 9.75, 0.0], [0.0, 0.0, 29.0]], "adsorbate": ["C 0.07 0.22 4.68", "C 0.05 -1.01 4.04", "C 0.03 -1.06 2.66", "N 0.02 0.06 1.92", "C 0.03 1.26 2.53", "C 0.05 1.37 3.90", "H 0.09 0.28 5.76", "H 0.06 -1.94 4.60", "H 0.02 -1.99 2.10", "H 0.01 2.13 1.88", "H 0.06 2.36 4.35"], "nearest_atoms_of_the_slab": ["Si 0.00 0.00 0.00", "Co 0.00 -2.16 -0.70", "Si 1.89 3.27 0.01", "Si -1.89 3.27 0.01", "Si 1.87 -3.24 0.01", "Si -1.87 -3.24 0.02", "Si 0.00 2.19 -1.38", "Co 0.00 4.35 -0.58", "Co 1.89 1.10 -0.69", "Co -1.88 1.10 -0.69"]}}, "as_the_other_functionals_relaxed_it": {"rev-vdW-DF2": {"lattice_longer_by_percent": 0.8, "bond_from_its_N_to_Si_ang": 1.94}, "vdW-DF2": {"lattice_longer_by_percent": 3.1, "bond_from_its_N_to_Si_ang": 2.01}}, "orbital_levels_from_the_vacuum_eV": {"about": "An empty level within 1.2 eV of the vacuum is left out.", "r²SCAN+rVV10": {"free_adsorbate": {"highest_filled": -6.22, "lowest_empty": -1.66}}}, "runs_below": "They are those on the slab with its adsorbate, and any that ran out of memory. The references' had like inputs, and are left out with their warnings. The first steps were stopped after six on purpose, which the DFT code can call a failure.", "run_times": ["relaxations with a learned potential, and not DFT (92 atoms): 49 s on one shared H100.", "search for poses with the learned potential PET-MAD-S 1.6.0 and D3 (92 atoms): 1,666 s on 16 vCPUs (AMD EPYC).", "r²SCAN+rVV10 first steps from several poses in the DFT code, 2 runs (92 atoms): 1,086 to 2,237 s each on 8 vCPUs (AMD EPYC, Intel Xeon).", "r²SCAN+rVV10 relaxation, 2 runs (92 atoms): 136 to 652 s each on 8 vCPUs (AMD EPYC).", "r²SCAN+rVV10 single point, 2 runs (92 atoms): 254 to 2,067 s each on 8 vCPUs (AMD EPYC, Intel Xeon).", "rev-vdW-DF2 relaxation (92 atoms): 618 s on 8 vCPUs (Intel Xeon).", "rev-vdW-DF2 single point (92 atoms): 65 s on 8 vCPUs (AMD EPYC).", "vdW-DF2 relaxation (92 atoms): 3,038 s on 8 vCPUs (Intel Xeon).", "vdW-DF2 single point (92 atoms): 89 s on 8 vCPUs (AMD EPYC)."]}